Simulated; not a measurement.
{"formula": "NbFeRu2", "space_group": "Fm-3m", "property": "relaxed structure and formation energy", "method": {"name": "r²SCAN", "program": "dft", "known_error": "On magnetic metals in our tests, it missed measured formation enthalpies by 0.08 eV per atom and volumes by 2% on average. Its competing phases and elements may have used any of our builds. Put on one zero, their energies agreed within 0.13 meV per atom in nine of ten, but about one magnetic run in fifty ended in another state."}, "notes": ["A learned potential took the relaxation's first steps, and DFT finished it. No distortion of lower symmetry was looked for, except any that an order of spins or orbitals brings, so the crystal may be unstable against one.", "The hull is built from a list of measured and predicted phases of these elements, in the same method. Most of those were relaxed by a learned potential and then loosely by DFT, which in a few left the potential's cell as it was.", "In our tests the cohesive energies of 22 transition metals missed by 0.4 eV per atom on average, and a compound carries its elements' errors in proportion.", "The states at the Fermi level are averaged over about 0.1 eV.", "The formation energy is relative to bcc Nb, ferromagnetic bcc Fe and hcp Ru.", "Our list of phases has no other structure of this formula, so none was compared.", "The relaxed crystal is itself among the listed phases, one from the Materials Project.", "r²SCAN puts the magnetic metals Cr, Fe and Co too low in energy beside many of their compounds, so one that has been made can seem unstable, most of all where that element is among its competing phases. In our tests, the formation energies of CoSb, Co₂P, Zr₂Co, HfCo₂, FeGe, FeSi and Cr₃Si lay about 0.1 to 0.2 eV per atom above measured ones, but those of Pt's alloys with Cr or Fe (CrPt₃, FePt, FePt₃ and Fe₃Pt) lay about as far below.", "The calculation leaves out spin–orbit coupling, which is strong on Ru, and can change or remove the moments, and with them the order and any gap.", "r²SCAN can give a metal moments that are too large, or that the real one lacks, and can choose the wrong order."], "structure": {"cell": {"a": 6.153}, "sites": [["Nb", "4a", 0, 0, 0], ["Fe", "4b", 0.5, 0.5, 0.5], ["Ru", "8c", 0.25, 0.25, 0.25]], "relaxed_in": "r²SCAN", "before_relaxation": {"source": "a calculated one from the Alexandria database", "space_group": "Fm-3m", "cell": {"a": 6.195}, "sites": [["Nb", "4a", 0, 0, 0], ["Fe", "4b", 0.5, 0.5, 0.5], ["Ru", "8c", 0.25, 0.25, 0.25]]}}, "values": {"formation_energy_eV_per_atom": -0.228, "energy_above_hull_meV_per_atom": 0, "cohesive_energy_eV_per_atom": 6.15, "band_gap_eV": 0.0, "states_at_fermi_level_per_eV_per_atom": 0.28, "unenhanced_sommerfeld_coefficient_mJ_per_K2_per_mol_of_atoms": 0.66, "density_g_per_cm3": 10.0, "volume_Å3_per_atom": 14.56, "magnetic_order": "ferromagnetic", "kind_of_order_is_decided_in_this_method": true, "net_moment_μB_per_formula_unit": 4.76, "dimensions_of_bonding": 3, "is_polar": false, "nearest_neighbours_Å": {"Fe–Ru": 2.66, "Nb–Ru": 2.66}, "neighbours": {"Nb": "8 Ru at 2.66 Å and 6 Fe at 3.08 Å", "Fe": "8 Ru at 2.66 Å and 6 Nb at 3.08 Å", "Ru": "4 Fe at 2.66 Å, 4 Nb at 2.66 Å and 6 Ru at 3.08 Å"}, "lowest_mixture_of_other_formulas": [{"formula": "Nb3Ru5", "space_group": "Pbam", "share_of_atoms": 0.667, "formation_energy_eV_per_atom": -0.292, "structure_is_from": "our own calculations"}, {"formula": "Fe", "share_of_atoms": 0.25}, {"formula": "Ru", "share_of_atoms": 0.083}], "energy_above_that_mixture_meV_per_atom": -33}, "notes_on_the_results": {"notes": ["Its electrons could fill whole bands, but these overlap the next by at least 1.51 eV."]}, "run_times": {"relaxation_and_ground_state": ["The learned potential PET-OMat, first guess at the structure, which DFT may not use (4 atoms): 12 s on 4 vCPUs (AMD EPYC).", "r²SCAN single point, 8 runs: from 4 s (4 atoms, 8×8×8 k-mesh, light settings) to 41 s (16 atoms, 128 k-points, spin-polarised, light settings) on 4 vCPUs (Intel Xeon), summing to 2.3 min.", "r²SCAN single point, 2 runs (spin-polarised): 12 s (8 atoms, 864 k-points) and 20 s (16 atoms, 432 k-points) on 16 vCPUs.", "r²SCAN relaxation (4 atoms, 9×9×9 k-mesh, spin-polarised, 4 steps): 6 s on 4 vCPUs (Intel Xeon).", "r²SCAN relaxation, 4 runs (spin-polarised): from 6 s (4 atoms, 15×15×15 k-mesh, 4 steps) to 18 s (16 atoms, 200 k-points, 4 steps) on 16 vCPUs, summing to 47 s.", "r²SCAN single point with band energies (4 atoms, 15×15×15 k-mesh, bands at 132 k-points, spin-polarised): 26 s on 4 vCPUs (Intel Xeon).", "Together these used 33 vCPU-minutes."]}}